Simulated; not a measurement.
{"formula": "Ba2ZnSi2O7", "space_group": "C2/c", "property": "the electronic and static permittivities, Born charges and optical vibrations at Γ", "method": {"name": "the dielectric response, starting from the crystal as relaxed in PBE0", "program": "our DFT code", "run_in": "PBE0", "as_run": ["Our DFT code calculated the response to a field and the vibrations at Γ by perturbation theory in PBE0, for the relaxed crystal. The force constants come from a coarser k-mesh than usual, and are corrected by the change that r²SCAN shows between the two."], "by_quantity": ["birefringence: PBE0, of the electrons alone, at long wavelengths; in size", "refractive index: PBE0, of the electrons alone, at long wavelengths"], "in_general": "Perturbation theory gives the electronic permittivity and, except in most magnets, the Born charges. Where it can't take the ground state's functional, another stands in. Harmonic vibrations give the ions' part. Against measurements, r²SCAN's electronic permittivity was typically 5% off (HSE06's 2%), at worst 31% high or 66% low, and the top frequency 3%. Across 120 crystals, r²SCAN's static permittivity was typically 4% off below 20, and 21% above. Our DFT code gives the electrons' response and force constants. A repeat uses VASP. Our own scripts take slopes where runs give only forces or Berry phases, impose symmetry and sum rules, find the modes, and apply Gonze and Lee's formulas."}, "notes": ["Our DFT code calculated the response to a field and the vibrations at Γ by perturbation theory in PBE0, for the relaxed crystal. The force constants come from a coarser k-mesh than usual, and are corrected by the change that r²SCAN shows between the two."], "structure": {"cell": {"a": 8.446, "b": 10.75, "c": 8.462, "beta": 110.88}, "sites": [["Ba", "8f", 0.2267, 0.0412, 0.4746], ["Zn", "4e", 0, 0.7419, 0.25], ["Si", "8f", 0.1135, 0.2815, 0.137], ["O", "4e", 0, 0.3334, 0.25], ["O", "8f", 0.0281, 0.3518, 0.956], ["O", "8f", 0.1086, 0.1324, 0.1324], ["O", "8f", 0.2003, 0.1573, 0.7667]], "relaxed_in": "PBE0", "starting_structure": "a measured one from the Crystallography Open Database"}, "values": {"electronic_permittivity": 2.87, "static_permittivity": 9.4, "refractive_index": 1.693, "birefringence": 0.023, "lowest_optical_vibration_at_Γ_in_cm⁻¹": 63, "highest_vibration_at_Γ_without_the_longitudinal_shift_in_cm⁻¹": 990, "highest_vibration_at_Γ_with_the_longitudinal_shift_in_cm⁻¹": 1060}, "notes_on_the_results": {"notes": ["Electronic permittivity ε∞, with the ions held: 2.86 along b, and from 2.83 to 2.91 in the plane of a and c, with a mean of 2.87. Well below the gap and above the vibrations, the mean gives a refractive index of 1.693, and the birefringence is 0.023.", "Born charges in e, as means over directions, with their range over an element's sites: Ba +2.65, Zn +2.06, Si +2.97, O −1.96 to −1.87.", "Static permittivity, with the ions free and the cell held: 7.62 along b, and from 10.3 to 10.3 in the plane of a and c, with a mean of 9.39. Of the 6.52 that the ions add to the mean, 1.14 comes from the vibration at 166 cm⁻¹ (kinetic energy 68% O and 24% Zn), 1.06 from that at 110 cm⁻¹ (44% Ba, 23% Zn, 22% O and 12% Si) and 0.81 from that at 100 cm⁻¹ (41% Ba, 25% Zn, 23% O and 10% Si). The lowest vibration that adds 0.1 or more is at 86 cm⁻¹ (91% Ba), and adds 0.13. The polar vibrations' mean frequency, weighted by what each adds and taken over inverse squares, is 147 cm⁻¹.", "Optical vibrations at Γ, without the longitudinal shift, run from 63 to 990 cm⁻¹, and number 69. The lowest one's kinetic energy is 52% O, 28% Zn and 11% Ba, and the highest one's 53% O and 46% Si. With the field that a long polar wave brings, the highest frequency in any direction is 1060 cm⁻¹."]}, "run_times": {"this_calculation": ["Our DFT code, PBE0 DFPT Γ-point phonons with their ground state (24 atoms, 18 k-points): 27 min on 32 vCPUs (Intel Xeon).", "Our DFT code, r²SCAN DFPT Γ-point phonons with their ground state, 2 runs (24 atoms): 49 s (18 k-points) and 70 s (30 k-points) on 16 vCPUs.", "Our DFT code, PBE0 single point (24 atoms, 8 k-points): 12 s on 16 vCPUs (AMD EPYC).", "Our DFT code, PBE0 DFPT permittivity and Born charges with their ground state (24 atoms, 8 k-points): 4.0 min on 16 vCPUs (Intel Xeon).", "Together these used 16 vCPU-hours."]}}